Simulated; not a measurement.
{"material": "amorphous SiO₂/largely crystalline HfO₂ with an oxide layer of 75% La and 25% Dy", "family": "dipole layers between amorphous silica and largely crystalline hafnia", "design": {"dopant": "La", "codopant": "Dy", "share": 25}, "added_cations_1e14_per_cm2": {"Dy": 1.81, "La": 5.44}, "method": "Learned potentials made this structure. NEP89 quenched the two films, and PET-MAD relaxed them, and then, with every mass set to 25 u, melted the middle of the stack at 5000 K, held it at 3200 K for 4.5 ps, cooled it to 1400 K in 9 ps and then to 100 K, and relaxed it. r²SCAN in our DFT code at 500 eV (PAW, Γ point, dipole correction) then relaxed it for up to 12 steps, towards 0.12 eV/Å. Atoms tagged 0 stayed where the potentials put them, and those tagged 2 moved as one body. The undoped stacks' and crystalline oxides' values were calculated beforehand in our DFT code, with the same PAW files. A threshold shift is the vacuum step of a blank, which is the same stack with a layer of HfO₂, less this stack's. The learned potential is poor for open 4f shells, so it melted Y in place of Dy, and only the DFT relaxation tells the two apart. There Dy is trivalent, with its 4f electrons held in the core, so their levels are left out of the gap.", "check_against_measurements": "This method missed its check: for six elements, differences between mean shifts were 0.32 V off, where 0.25 was allowed and predicting no change gives 0.44. That supports a large change's direction, and not its size. The other quantities are unchecked. Measured with Dy alone, in other stacks: about −0.25 V from a 1 nm cap, of which an unknown share reached the interface (Van Elshocht et al., Journal of Vacuum Science and Technology B 27, 209, 2009).", "limits": "There is no silicon channel, gate metal or fixed charge, and the layer was put at the interface by hand. The potentials have no explicit long-range electrostatics. PET-MAD's energies favour large dipoles more than r²SCAN's do, so it probably exaggerates differences between layers. The slab's free faces can set its gap. The melt's height is fixed by an assumed volume for each oxide, which the added thickness mostly repeats.", "note": "This is one small glass. Its step scatters from glass to glass by 0.6 to 1.2 V, depending on the layer, so only the mean of many is a prediction. A state's shares are as our DFT code divides it among the atoms, and another division would give other shares.", "caution": "Some of these results are doubtful; see the notes after them.", "zero_of_the_shifts": "The blank only adds HfO₂ to HfO₂, which should shift nothing, yet its vacuum step lies 0.26 ± 0.05 V from that of the stack with no layer, for an unknown cause. So the zero of these shifts is unsure by about that much, and those from the blank were mostly more negative than the measured ones.", "threshold_shift_of_all_cells_V": {"mean": -0.62, "standard_error": 0.06, "cells": 127, "mean_from_the_stack_with_no_layer": -0.359}, "r2SCAN": {"vacuum_step_hafnia_less_silica_eV": -2.021, "slab_gap_eV": 3.991, "highest_filled_state_shares": {"Si": 0.03, "O": 0.95, "Hf": 0.0, "La": 0.02, "Dy": 0.0}, "lowest_empty_state_shares": {"Si": 0.0, "O": 0.39, "Hf": 0.61, "La": 0.0, "Dy": 0.0}, "threshold_shift_V": 0.541, "largest_force_left_eV_per_angstrom": 0.047, "dopants": {"Dy": {"effective_coordination_number": 4.6, "oxygen_bond_angstrom": 2.247, "share_of_its_oxygens_on_Si": 0.4, "share_of_its_oxygens_on_Hf": 0.6}, "La": {"effective_coordination_number": 5.33, "oxygen_bond_angstrom": 2.436, "share_of_its_oxygens_on_Si": 0.54, "share_of_its_oxygens_on_Hf": 0.38}}, "Si_O_Si_bridges": 41, "oxygens_on_one_Si": 14, "O_O_bonds": 0}, "structure_from_the_learned_potentials": {"cell_angstrom": [10.5, 10.5, 29.0], "elements": "Si O Si O O O O O O Si O O Si O O O Si O O O Si O O O Si O O O O O Si O Si Si Si Si Si Si O O O O O Si Si O O O Si O O Si O Si Si O O Si O Si O O O O Si O O O O O Si O O Hf O O O O O O O O Hf Hf O Hf O O Hf O O O O O O O O O Hf Hf Hf Hf Hf Hf Hf O Hf O O O O O Hf Hf Hf Hf O O O Hf O O O Hf O O O Hf O O O O O Hf Hf O O O O Hf O Hf O O O O O O O La La O La O La O La Dy O Dy O O La O", "tags": "00101001100001000111111100000101000011100011011011010110011001000110111021122122111211212121211222121211122111121121221122221122221212211212122111111111111111111111", "positions_angstrom": [[4.132, 8.754, 5.744], [2.688, 8.373, 5.042], [9.639, 9.019, 13.568], [7.721, 10.191, 6.105], [0.692, 9.428, 13.8], [3.812, 10.216, 6.352], [1.936, 1.716, 5.862], [6.575, 2.021, 10.087], [5.867, 1.066, 12.469], [5.612, 3.394, 6.456], [0.353, 2.418, 7.952], [10.269, 0.332, 6.458], [8.254, 7.881, 8.279], [9.336, 2.988, 10.103], [8.756, 3.938, 7.714], [3.432, 5.638, 8.162], [9.342, 2.672, 8.546], [2.088, 1.602, 10.616], [1.716, 6.774, 12.049], [5.954, 4.56, 10.64], [2.98, 7.801, 11.563], [4.13, 2.939, 10.034], [8.288, 3.428, 12.572], [1.325, 6.065, 9.58], [0.407, 1.832, 6.414], [3.043, 1.366, 8.132], [9.001, 9.326, 8.262], [4.945, 4.82, 6.033], [0.233, 7.231, 5.364], [9.108, 8.772, 12.014], [9.237, 6.753, 5.802], [3.215, 7.748, 9.942], [8.638, 3.799, 6.088], [2.546, 6.866, 8.787], [3.883, 5.871, 6.607], [1.753, 7.31, 5.889], [1.159, 5.539, 11.091], [10.066, 3.643, 16.364], [4.537, 0.396, 10.193], [9.83, 2.774, 5.587], [2.514, 5.866, 5.712], [5.71, 3.415, 8.06], [2.152, 4.262, 11.434], [1.842, 2.655, 11.847], [7.04, 8.724, 5.886], [10.092, 3.9, 18.004], [7.097, 10.037, 10.614], [8.46, 1.379, 8.068], [5.697, 3.325, 9.669], [9.555, 7.558, 14.408], [4.424, 7.41, 6.632], [7.717, 8.644, 11.17], [5.634, 8.903, 5.082], [5.4, 7.743, 13.234], [9.543, 3.52, 11.624], [9.16, 6.843, 7.425], [8.917, 5.226, 5.374], [3.435, 1.496, 9.704], [7.961, 7.642, 9.87], [3.354, 1.25, 6.563], [6.888, 8.104, 7.408], [10.178, 5.059, 11.504], [7.098, 3.296, 5.791], [4.581, 2.198, 6.052], [8.854, 0.055, 7.218], [2.838, 9.265, 12.074], [5.835, 5.427, 16.753], [1.863, 7.658, 7.509], [6.6, 8.113, 12.224], [4.26, 7.006, 12.25], [6.014, 0.723, 10.909], [8.114, 7.74, 5.139], [9.122, 1.495, 23.904], [6.633, 1.463, 18.489], [5.368, 7.271, 18.713], [6.313, 1.493, 23.954], [9.123, 4.997, 23.901], [7.976, 5.032, 20.304], [1.383, 3.244, 22.142], [3.878, 8.494, 23.905], [2.97, 8.465, 20.175], [2.366, 3.236, 18.208], [1.447, 8.472, 18.239], [10.417, 10.242, 23.53], [8.099, 10.318, 18.468], [3.915, 3.143, 19.744], [3.873, 1.5, 23.9], [0.022, 5.018, 20.127], [7.75, 1.495, 22.431], [5.206, 1.546, 20.021], [3.914, 6.743, 21.945], [5.133, 4.895, 19.933], [9.129, 8.496, 23.904], [8.718, 4.071, 15.611], [1.994, 8.14, 16.257], [3.87, 4.998, 23.905], [6.312, 4.993, 23.955], [3.908, 3.251, 21.945], [6.941, 8.511, 18.469], [5.167, 6.744, 23.53], [1.433, 1.338, 17.624], [2.502, 4.995, 22.429], [9.226, 3.274, 19.818], [9.346, 6.735, 19.8], [3.913, 6.591, 19.867], [6.633, 3.244, 22.141], [10.42, 6.744, 23.526], [0.184, 6.768, 18.158], [0.796, 4.727, 16.046], [2.716, 1.502, 20.301], [7.671, 3.245, 18.487], [9.159, 3.243, 21.947], [1.268, 5.036, 18.549], [6.566, 4.936, 18.554], [7.75, 4.995, 22.43], [3.927, 10.399, 19.835], [9.162, 10.243, 21.946], [1.064, 4.995, 23.952], [0.014, 1.603, 19.426], [9.55, 10.382, 19.836], [1.063, 1.493, 23.958], [6.319, 8.496, 23.956], [6.636, 10.243, 22.138], [5.162, 3.245, 23.528], [7.398, 8.517, 16.546], [8.045, 1.508, 20.306], [6.638, 6.746, 22.144], [5.17, 10.243, 23.529], [1.386, 10.245, 22.142], [3.913, 10.241, 21.947], [7.981, 8.386, 20.255], [9.163, 6.746, 21.944], [10.371, 2.012, 16.329], [2.505, 8.496, 22.431], [2.499, 1.495, 22.431], [5.136, 3.059, 18.033], [2.641, 4.936, 20.243], [1.389, 6.746, 22.136], [0.074, 8.602, 19.878], [10.413, 3.243, 23.531], [2.748, 6.55, 18.214], [7.755, 8.495, 22.432], [1.07, 8.493, 23.953], [7.093, 1.263, 16.496], [0.273, 2.605, 12.24], [3.197, 5.737, 15.025], [5.515, 9.998, 18.6], [2.855, 2.366, 13.056], [4.631, 8.79, 14.212], [3.886, 3.538, 15.984], [7.266, 2.044, 14.072], [8.671, 10.188, 14.198], [4.378, 7.283, 16.189], [0.168, 10.051, 17.663], [2.748, 0.004, 13.932], [7.941, 6.539, 18.265], [7.832, 6.297, 15.546], [1.205, 6.693, 14.885], [2.619, 10.247, 18.293], [8.801, 10.396, 16.342], [5.933, 6.549, 14.194], [2.636, 1.443, 16.06], [4.635, 4.435, 12.471], [5.408, 3.392, 14.32]]}, "structure_after_r2SCAN": {"cell_angstrom": [10.5, 10.5, 29.0], "elements": "Si O Si O O O O O O Si O O Si O O O Si O O O Si O O O Si O O O O O Si O Si Si Si Si Si Si O O O O O Si Si O O O Si O O Si O Si Si O O Si O Si O O O O Si O O O O O Si O O Hf O O O O O O O O Hf Hf O Hf O O Hf O O O O O O O O O Hf Hf Hf Hf Hf Hf Hf O Hf O O O O O Hf Hf Hf Hf O O O Hf O O O Hf O O O Hf O O O O O Hf Hf O O O O Hf O Hf O O O O O O O La La O La O La O La Dy O Dy O O La O", "tags": "00101001100001000111111100000101000011100011011011010110011001000110111021122122111211212121211222121211122111121121221122221122221212211212122111111111111111111111", "positions_angstrom": [[4.132, 8.754, 5.744], [2.688, 8.373, 5.042], [9.768, 8.918, 13.302], [7.721, 10.191, 6.105], [0.791, 9.32, 13.644], [3.812, 10.216, 6.352], [1.936, 1.716, 5.862], [6.612, 2.03, 10.114], [5.875, 0.83, 12.385], [5.612, 3.394, 6.456], [0.353, 2.418, 7.952], [10.269, 0.332, 6.458], [8.254, 7.881, 8.279], [9.391, 3.032, 10.094], [8.756, 3.938, 7.714], [3.432, 5.638, 8.162], [9.342, 2.672, 8.546], [2.162, 1.601, 10.671], [1.853, 6.784, 12.016], [6.026, 4.603, 10.559], [3.073, 7.845, 11.449], [4.18, 2.934, 10.054], [8.295, 3.511, 12.509], [1.338, 6.075, 9.584], [0.407, 1.832, 6.414], [3.043, 1.366, 8.132], [9.001, 9.326, 8.262], [4.945, 4.82, 6.033], [0.233, 7.231, 5.364], [9.313, 8.741, 11.727], [9.237, 6.753, 5.802], [3.254, 7.801, 9.843], [8.638, 3.799, 6.088], [2.546, 6.866, 8.787], [3.883, 5.871, 6.607], [1.753, 7.31, 5.889], [1.225, 5.547, 11.087], [10.191, 3.34, 16.017], [4.589, 0.376, 10.065], [9.83, 2.774, 5.587], [2.514, 5.866, 5.712], [5.71, 3.415, 8.06], [2.207, 4.267, 11.42], [1.886, 2.676, 11.875], [7.04, 8.724, 5.886], [10.154, 3.579, 17.653], [7.166, 10.012, 10.454], [8.46, 1.379, 8.068], [5.74, 3.329, 9.66], [9.625, 7.446, 14.126], [4.424, 7.41, 6.632], [7.833, 8.659, 11.05], [5.634, 8.903, 5.082], [5.536, 7.744, 13.062], [9.581, 3.573, 11.61], [9.16, 6.843, 7.425], [8.917, 5.226, 5.374], [3.471, 1.503, 9.692], [7.951, 7.566, 9.833], [3.354, 1.25, 6.563], [6.888, 8.104, 7.408], [10.249, 5.111, 11.555], [7.098, 3.296, 5.791], [4.581, 2.198, 6.052], [8.854, 0.055, 7.218], [2.915, 9.316, 11.9], [5.901, 5.194, 16.382], [1.863, 7.658, 7.509], [6.82, 8.199, 12.231], [4.426, 7.107, 12.008], [6.048, 0.657, 10.804], [8.114, 7.74, 5.139], [9.111, 1.164, 23.502], [6.655, 1.156, 18.105], [5.401, 6.975, 18.374], [6.302, 1.162, 23.552], [9.112, 4.666, 23.5], [7.967, 4.706, 19.907], [1.372, 2.913, 21.741], [3.867, 8.162, 23.503], [2.95, 8.127, 19.772], [2.392, 2.941, 17.877], [1.472, 8.166, 17.906], [10.406, 9.911, 23.129], [8.107, 9.988, 18.106], [3.943, 2.831, 19.346], [3.862, 1.169, 23.498], [0.023, 4.709, 19.765], [7.739, 1.163, 22.029], [5.203, 1.225, 19.624], [3.903, 6.412, 21.544], [5.143, 4.575, 19.539], [9.118, 8.164, 23.503], [8.844, 3.81, 15.302], [2.042, 7.85, 15.948], [3.859, 4.666, 23.504], [6.301, 4.662, 23.554], [3.897, 2.92, 21.543], [6.974, 8.196, 18.09], [5.156, 6.413, 23.129], [1.467, 1.043, 17.372], [2.491, 4.664, 22.027], [9.235, 2.965, 19.425], [9.364, 6.413, 19.41], [3.936, 6.259, 19.477], [6.622, 2.913, 21.74], [10.409, 6.413, 23.125], [0.226, 6.459, 17.793], [0.941, 4.415, 15.728], [2.714, 1.168, 19.882], [7.712, 2.93, 18.077], [9.148, 2.912, 21.546], [1.301, 4.731, 18.193], [6.583, 4.611, 18.152], [7.739, 4.663, 22.029], [3.953, 10.07, 19.439], [9.151, 9.912, 21.545], [1.052, 4.664, 23.55], [0.018, 1.296, 19.096], [9.561, 10.053, 19.451], [1.052, 1.162, 23.556], [6.308, 8.164, 23.555], [6.625, 9.912, 21.737], [5.151, 2.913, 23.127], [7.432, 8.215, 16.168], [8.037, 1.194, 19.91], [6.627, 6.414, 21.742], [5.159, 9.911, 23.127], [1.375, 9.914, 21.741], [3.902, 9.91, 21.546], [7.98, 8.063, 19.878], [9.152, 6.414, 21.543], [10.491, 1.716, 15.993], [2.494, 8.164, 22.029], [2.488, 1.164, 22.03], [5.175, 2.776, 17.652], [2.646, 4.625, 19.876], [1.378, 6.415, 21.735], [0.07, 8.265, 19.532], [10.402, 2.912, 23.129], [2.813, 6.178, 17.812], [7.744, 8.163, 22.03], [1.058, 8.162, 23.552], [7.17, 0.943, 16.151], [0.307, 2.659, 12.24], [3.267, 5.55, 14.563], [5.534, 9.672, 18.211], [2.842, 2.395, 13.133], [4.745, 8.698, 14.098], [3.765, 3.312, 15.594], [7.316, 1.894, 13.866], [8.755, 10.079, 13.868], [4.437, 7.038, 15.885], [0.181, 9.746, 17.382], [2.844, -0.077, 13.801], [7.986, 6.23, 17.873], [7.921, 6.017, 15.149], [1.272, 6.467, 14.54], [2.65, 9.912, 17.92], [8.845, 10.036, 15.995], [5.98, 6.41, 13.887], [2.732, 1.171, 15.863], [4.726, 4.555, 12.401], [5.473, 3.271, 14.117]]}, "notes_on_the_results": {"known_limit": "Where our DFT code holds a lanthanide's 4f shell in the core, it uses pslibrary's PAW files with an added f projector. That projector was set by agreement with VASP, so a repeat in VASP isn't wholly independent. "}, "run_times": ["melt and quench of 2 cells with the learned potential PET-MAD, 64 runs (164 atoms): 2,838 to 6,521 s each on 4 vCPUs (AMD EPYC, Intel Xeon).", "r²SCAN relaxation in our DFT code, 127 runs (164 atoms): 148 to 838 s each on 16 vCPUs (AMD EPYC, Intel Xeon).", "HSE06 single point in our DFT code, 4 runs (164 atoms): 502 to 893 s each on 16 vCPUs (AMD EPYC, Intel Xeon)."]}